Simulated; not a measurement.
{"material": "amorphous C₅₃Si₃₈H₉ at 2.538 g/cm³", "nominal_atomic_percent": {"C": 53.0, "H": 9.0, "Si": 38.0}, "how_its_cells_were_made": "Learned potentials (NEPs) cooled 6 melts of about 109 atoms (starting temperature 3800 to 4000 K) at 8.8 to 530 K/ps, at the stated density. Of several coolings of each, the amorphous one of lowest energy was annealed by the learned potential PET-MAD. The amorphous ones were 6 from the NEP fitted to PBEsol. VASP, in r²SCAN+rVV10 without spin, then relaxed each glass's atoms at 0 K. Springs hindered gas molecules from forming while it was hot. The density is an input. So fast a quench leaves far more dangling bonds than a real film has, and the composition may really crystallise or unmix.", "cell": "Number 5 of 6. One cell's values scatter about the glass's.", "atoms_in_the_cell": {"C": 59, "H": 10, "Si": 42}, "structure": {"method": "A learned potential's quench, last relaxed in r²SCAN+rVV10 by our DFT code.", "cubic_cell_side_angstrom": 10.749, "positions_angstrom": {"C": [[2.07, 6.17, 4.71], [6.19, 0.07, 4.05], [6.23, 2.56, 2.32], [7.09, 4.63, 10.6], [7.12, 9.77, 1.49], [5.43, 4.95, 4.03], [0.91, 3.15, 2.48], [2.24, 7.22, 7.86], [8.54, 4.69, 4.83], [6.31, 5.42, 6.85], [1.79, 0.04, 10.49], [4.25, 4.92, 10.55], [4.94, 10.73, 9.79], [8.31, 6.34, 1.71], [4.69, 5.61, 9.34], [7.82, 1.57, 10.59], [2.31, 4.81, 4.05], [8.56, 2.83, 7.81], [8.78, 3.99, 1.71], [0.18, 5.47, 3.48], [10.71, 7.82, 10.49], [10.04, 0.21, 8.43], [0.92, 4.62, 7.75], [0.94, 10.13, 6.16], [3.04, 8.6, 4.97], [2.7, 2.29, 8.95], [1.55, 0.49, 3.62], [3.17, 7.22, 4.25], [1.18, 4.41, 3.36], [7.37, 7.7, 10.3], [5.64, 2.8, 8.44], [9.85, 7.95, 7.61], [4.79, 8.29, 7.7], [7.86, 10.24, 6.88], [7.41, 5.68, 7.9], [10.69, 2.15, 5.56], [6.71, 2.5, 5.38], [9.54, 5.49, 9.49], [2.82, 7.37, 2.78], [9.04, 1.3, 3.06], [3.52, 4.33, 6.59], [7.36, 9.04, 9.46], [1.3, 5.23, 0.4], [3.29, 7.97, 10.74], [8.68, 10.61, 5.73], [1.38, 2.43, 5.95], [6.78, 0.17, 7.4], [4.05, 10.61, 1.86], [3.84, 2.18, 4.1], [7.67, 4.92, 1.22], [1.86, 10.05, 7.19], [2.18, 2.62, 1.53], [10.44, 4.83, 7.05], [10.74, 2.83, 10.18], [5.55, 7.86, 2.6], [1.57, 7.7, 2.42], [4.47, 5.3, 1.18], [0.74, 6.57, 4.13], [0.58, 7.99, 3.57]], "H": [[7.93, 10.3, 2.02], [9.03, 9.7, 5.22], [1.15, 10.36, 0.53], [5.58, 1.96, 1.66], [10.08, 8.18, 6.56], [7.16, 7.94, 6.32], [10.32, 8.17, 3.2], [3.91, 9.22, 4.67], [10.6, 8.85, 0.1], [5.87, 10.45, 5.04]], "Si": [[3.52, 10.02, 0.2], [10.26, 0.53, 6.5], [5.57, 9.85, 2.58], [5.84, 9.68, 8.47], [7.11, 7.87, 1.49], [8.08, 2.22, 1.81], [2.44, 1.45, 4.97], [10.75, 1.7, 3.6], [9.13, 6.82, 10.75], [1.03, 10.29, 8.84], [6.56, 6.16, 9.55], [4.16, 7.2, 1.53], [9.24, 6.22, 7.74], [2.21, 5.74, 6.69], [9.37, 1.79, 9.26], [1.45, 7.15, 0.63], [8.24, 4.34, 8.86], [1.65, 1.92, 10.44], [5.63, 1.83, 4.02], [7.89, 0.87, 4.4], [3.01, 1.18, 2.53], [6.63, 2.93, 10.06], [6.81, 4.41, 5.24], [9.12, 5.2, 3.17], [4.95, 4.5, 7.76], [1.45, 9.51, 4.46], [9.53, 3.61, 6.0], [5.85, 7.22, 6.38], [3.09, 8.65, 6.86], [8.77, 9.39, 8.25], [2.15, 3.2, 7.39], [0.64, 8.02, 8.67], [5.87, 4.43, 2.26], [4.33, 1.6, 9.03], [3.83, 4.0, 4.67], [5.07, 6.83, 4.18], [3.76, 7.26, 9.03], [6.85, 2.03, 7.15], [0.44, 4.66, 9.58], [10.55, 3.8, 1.08], [2.85, 4.27, 0.87], [6.92, 10.58, 10.6]]}}, "density": {"method": "It's an input.", "g_per_cm3": 2.54}, "pressure": {"method": "The static pressure at that density, in r²SCAN+rVV10 by our DFT code.", "known_error": "It was within 1.5 GPa of VASP's in 19 films. It depends on the quench, and isn't a prediction of a deposited film's stress.", "gpa": -6.5}, "thermal_conductivity": {"method": "Calculated by the harmonic theory of Allen and Feldman, in r²SCAN+rVV10 without spin, by our plane-wave PAW DFT code. That relaxed the cell's atoms again at its volume, to 0.003 eV/Å, and found its force constants by perturbation theory, at 500 eV and the k-point (¼, ¼, ¼). They were interpolated to 4×4×4 wavevectors. The long-ranged forces of the Born charges are left out in this cell, where the filled and empty levels at that k-point, which may be a defect's, lie within 0.5 eV, and the levels there are smeared by 0.05 eV. A mode's diffusivity sums its couplings to the others by the heat flux, and we gave that sum's delta function a Gaussian's standard deviation of 1.8 meV, which is four spacings of the lower half of the modes. The modes have Bose–Einstein statistics, and the structure is frozen at every temperature. Anharmonicity, the long free paths of sound waves, any electrons' heat and a film's interfaces are left out.", "known_error": "It failed its check, and can read far too low. For 17 films of silicon nitride, silicon and carbon at room temperature, it gave a median 0.7 of the measured value, and 0.4 to 1.0 for eight in ten. It told them apart no better than one constant does. Hydrogenated silicon came out at a third of the measured value, and a bulk diamond-like carbon at under a tenth. Three carbon films read 0.8 to 1.5 at room temperature, and 0.4 to 0.9 at 100 K.", "cautions": ["Some of these results are doubtful; see the notes after them."], "at_300_k_w_per_m_k": 1.15, "along_x_y_and_z_at_300_k_w_per_m_k": [1.22, 1.08, 1.15], "by_temperature_w_per_m_k": {"100 K": 0.481, "150 K": 0.746, "200 K": 0.933, "250 K": 1.06, "300 K": 1.15, "400 K": 1.26, "500 K": 1.32, "600 K": 1.35}, "notes_on_the_results": {"cautions": ["In this cell, halving or doubling the Gaussian changes the value at 300 K by 13%.", "In this cell, halving or doubling the Gaussian changes the value at 100 K by 28%."]}}, "run_times": ["r²SCAN+rVV10 relaxation, perturbation theory and Allen–Feldman sums in our DFT code (111 atoms): 525 s on 16 vCPUs (AMD EPYC)."]}